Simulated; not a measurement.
{"material": "amorphous Al₆₉Ti₃₁ oxide", "nominal_atomic_percent": {"Al": 25.99, "O": 62.34, "Ti": 11.68}, "how_its_cells_were_made": "The learned potential PET-MAD-S 1.6 cooled 6 melts of about 100 atoms (starting temperature 2900 to 3600 K) at 64 to 80 K/ps, with its pressure corrected to DFT's, to 45% of their starting temperature, and then to 300 K in a few ps. VASP, in r²SCAN+rVV10 without spin, then relaxed each glass's atoms and volume at 0 K. Springs kept the hot anions from pairing. So fast a quench leaves more disorder than a real glass has, and the composition may really crystallise or unmix.", "cell": "Number 3 of 6. One cell's values scatter about the glass's.", "atoms_in_the_cell": {"Al": 26, "O": 61, "Ti": 11}, "structure": {"method": "A learned potential's quench, last relaxed in r²SCAN+rVV10 by our DFT code.", "cubic_cell_side_angstrom": 10.258, "positions_angstrom": {"Al": [[5.86, 6.25, 9.08], [7.27, 4.02, 6.91], [4.88, 9.15, 3.93], [4.64, 3.91, 8.4], [4.56, 7.94, 6.47], [8.56, 6.67, 7.59], [1.72, 1.92, 9.91], [8.54, 5.9, 0.17], [2.91, 0.04, 5.22], [2.91, 10.11, 8.23], [5.65, 9.22, 9.01], [2.36, 5.61, 7.73], [0.37, 8.93, 4.22], [1.31, 1.89, 4.0], [6.73, 1.67, 8.84], [3.33, 9.8, 0.92], [0.11, 8.86, 7.23], [8.35, 6.9, 4.59], [2.06, 6.97, 5.57], [7.51, 2.54, 4.36], [10.13, 4.43, 5.93], [9.64, 4.08, 3.49], [9.53, 3.16, 8.67], [6.31, 7.21, 2.19], [4.48, 5.42, 1.09], [2.08, 2.66, 7.05]], "O": [[7.92, 2.73, 8.03], [0.07, 1.75, 2.63], [9.7, 4.58, 9.73], [10.18, 6.72, 0.66], [6.4, 1.81, 2.97], [10.15, 1.88, 9.85], [6.63, 0.07, 8.0], [7.64, 6.59, 9.06], [1.74, 6.11, 9.28], [3.32, 8.35, 4.7], [5.42, 7.74, 8.11], [2.62, 2.45, 2.84], [6.03, 4.86, 7.82], [5.61, 6.77, 0.59], [1.35, 0.09, 4.21], [8.58, 10.12, 1.92], [4.37, 5.18, 9.57], [1.41, 9.23, 8.4], [6.96, 6.32, 3.69], [7.18, 1.72, 0.35], [9.51, 5.58, 4.49], [5.08, 3.77, 1.69], [3.08, 7.04, 7.03], [2.08, 3.56, 10.2], [3.63, 9.7, 6.74], [5.17, 2.33, 8.67], [3.79, 8.92, 2.4], [9.01, 8.38, 3.78], [5.05, 6.32, 5.67], [6.53, 9.39, 0.23], [8.06, 3.58, 2.83], [0.82, 8.23, 5.74], [4.03, 9.75, 9.51], [9.17, 9.97, 6.72], [9.1, 3.09, 5.02], [6.25, 8.94, 2.79], [2.3, 1.72, 5.62], [4.69, 6.43, 2.81], [2.73, 5.57, 1.6], [6.55, 3.82, 5.28], [9.94, 7.51, 8.24], [3.15, 4.03, 7.45], [8.01, 7.11, 1.5], [4.6, 0.84, 1.46], [4.02, 4.08, 4.05], [7.3, 0.99, 5.28], [0.97, 8.09, 2.77], [8.73, 5.01, 7.01], [2.44, 8.13, 0.63], [1.06, 3.68, 4.45], [8.04, 7.58, 6.19], [0.51, 4.48, 2.15], [2.23, 6.15, 4.01], [1.87, 0.62, 0.8], [0.44, 3.24, 7.33], [7.34, 4.63, 0.48], [4.25, 0.59, 4.14], [5.79, 8.9, 5.49], [2.36, 1.51, 8.36], [10.19, 9.18, 0.45], [1.16, 5.6, 6.43]], "Ti": [[9.44, 8.19, 1.84], [6.86, 3.26, 1.44], [2.39, 4.44, 3.29], [6.72, 0.15, 1.63], [10.09, 0.78, 1.16], [4.42, 1.98, 2.84], [1.08, 4.93, 0.46], [7.39, 9.82, 6.25], [2.78, 7.41, 2.57], [1.03, 7.83, 9.73], [5.47, 5.3, 4.4]]}}, "density": {"method": "The volume that VASP's r²SCAN+rVV10 gave after the learned potential's quench.", "known_error": "It was 4% from the measured density (root mean square) in 45 oxide glasses and dense films.", "g_per_cm3": 3.39}, "thermal_conductivity": {"method": "Calculated by the harmonic theory of Allen and Feldman, in r²SCAN+rVV10 without spin, by our plane-wave PAW DFT code. That relaxed the cell's atoms again at its volume, to 0.003 eV/Å, and found its force constants by perturbation theory, at 500 eV and Γ. They were interpolated to 4×4×4 wavevectors, with the long-ranged forces of the Born charges. A mode's diffusivity sums its couplings to the others by the heat flux, and we gave that sum's delta function a Gaussian's standard deviation of 1.5 meV, which is four spacings of the lower half of the modes. The modes have Bose–Einstein statistics, and the structure is frozen at every temperature. Anharmonicity, the long free paths of sound waves, any electrons' heat and a film's interfaces are left out.", "known_error": "It usually reads low, and it failed its check on films. For about 55 bulk oxide glasses at room temperature, it gave a median 0.8 of the measured value, and 0.65 to 1.1 for eight in ten. About a quarter of those were measured as diffusivities, which we multiplied by our own heat capacities. For 19 oxide and nitride films the median was 0.8 too, but that range was 0.5 to 1.6, and it predicted the changes between one laboratory's films no better than assuming none. In–Zn and In–Ga–Zn oxides read 0.45 to 0.75, and no oxide of Hf or Zr could be checked. Other temperatures are nearly unchecked, and the cold values can be much lower still, as Si₃N₄'s was at 100 K.", "cautions": ["Some of these results are doubtful; see the notes after them."], "at_300_k_w_per_m_k": 1.38, "along_x_y_and_z_at_300_k_w_per_m_k": [1.35, 1.39, 1.41], "by_temperature_w_per_m_k": {"100 K": 0.551, "150 K": 0.856, "200 K": 1.09, "250 K": 1.26, "300 K": 1.38, "400 K": 1.54, "500 K": 1.64, "600 K": 1.69}, "notes_on_the_results": {"cautions": ["In this cell, halving or doubling the Gaussian changes the value at 100 K by 11%."]}}, "dielectric_response": {"method": "Perturbation theory in r²SCAN+rVV10 by our DFT code, on a shifted 2×2×2 mesh, with the ions' part from the harmonic modes at Γ. One soft mode can dominate that part in a cell.", "known_error": "These weren't themselves checked against measurements. In 356 oxide cells both constants were a median 2% above those of a method in VASP, whose static constant erred by about 25% against measured oxides. That one was 1.6 to 1.8 times too high for five of nine films with much La or Zr, and only 0.4 to 0.6 of the four highest measured constants, those of Nb₂O₅, SrTa₂O₆, LaLuO₃ and a bismuth borate.", "electronic_dielectric_constant": 3.57, "static_dielectric_constant": 12.9, "mean_born_charges_e": {"Al": 2.99, "O": -2.06, "Ti": 4.36}}, "run_times": ["r²SCAN+rVV10 relaxation, perturbation theory with a field and Allen–Feldman sums in our DFT code (98 atoms): 346 s on 16 vCPUs (AMD EPYC)."]}